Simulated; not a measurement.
{"formula": "Ag3Cu3P2S8", "space_group": "P1", "property": "elastic stiffness", "method": {"name": "r²SCAN, from the stresses under strains of about 1% with the atoms relaxed, at 0 K", "program": "dft", "known_error": "In our tests of r²SCAN on semiconductors and insulators without moments, the bulk modulus was typically 6% from the measured one (167 crystals), and the shear modulus 4%, mostly too high (57)."}, "notes": ["The constants are the independent ones, in Voigt's notation, with x along a and y in the plane of a and b.", "The first three moduli are a polycrystal's, as Hill's means of Reuss's and Voigt's bounds, and they give the sound speeds and the Debye temperature. The hydrostatic bulk modulus is a single crystal's, in the limit of zero pressure. The minimum conductivity is Cahill's estimate of what vibrations alone would carry in the same solid fully disordered, at high temperature, and isn't the crystal's.", "An elastically stable crystal can still have unstable vibrations.", "The remaining notes are on the crystal's structure and ground state.", "r²SCAN puts Cu's and Ag's filled d levels too high, so such a compound's gap is typically 0.6 to 1.1 eV too narrow, and can close."], "values": {"bulk_modulus_GPa": 71.4, "shear_modulus_GPa": 22.7, "young_modulus_GPa": 61.5, "poisson_ratio": 0.36, "elastically_stable": true, "elastic_constants_GPa": {"C11": 127, "C12": 49.5, "C13": 53.1, "C22": 98.1, "C23": 57.8, "C33": 99.8, "C44": 18.6, "C55": 23.5, "C66": 19.6, "C14": 2.4, "C15": 1.5, "C16": 3.1, "C24": -0.3, "C25": 0.2, "C26": 0.9, "C34": 1.6, "C35": 1.2, "C36": 0.0, "C45": -0.9, "C46": -1.4, "C56": 0.0}, "density_g_per_cm3": 4.5, "hydrostatic_bulk_modulus_GPa": 71.0, "bulk_modulus_bounds_GPa": [71.0, 71.7], "shear_modulus_bounds_GPa": [22.0, 23.3], "universal_anisotropy_index": 0.3, "bulk_over_shear_modulus": 3.15, "young_moduli_along_x_y_z_GPa": [92.5, 60.9, 60.0], "linear_compressibilities_along_x_y_z_per_TPa": [3.76, 5.41, 4.91], "longitudinal_sound_speed_km_per_s": 4.75, "transverse_sound_speed_km_per_s": 2.24, "mean_sound_speed_km_per_s": 2.52, "debye_temperature_K": 281, "minimum_lattice_thermal_conductivity_W_per_m_K": 0.72}, "structure": {"cell": {"a": 6.261, "b": 6.365, "c": 7.705, "alpha": 89.59, "beta": 89.63, "gamma": 89.48}, "sites": [["Ag", "1a", 0, 0, 0], ["Ag", "1a", 0.0079, 0.474, 0.7398], ["Ag", "1a", 0.4834, 0.2983, 0.4914], ["Cu", "1a", 0.0023, 0.4863, 0.2464], ["Cu", "1a", 0.4877, 0.8577, 0.7512], ["Cu", "1a", 0.494, 0.8416, 0.2468], ["P", "1a", 0.4944, 0.3482, 0.0019], ["P", "1a", 0.9805, 0.974, 0.4919], ["S", "1a", 0.313, 0.9351, 0.4967], ["S", "1a", 0.3624, 0.5026, 0.2161], ["S", "1a", 0.4001, 0.0326, 1.0012], ["S", "1a", 0.4005, 0.5022, 0.7772], ["S", "1a", 0.821, 0.363, 0.0141], ["S", "1a", 0.8521, 0.8471, 0.7159], ["S", "1a", 0.859, 0.8161, 0.278], ["S", "1a", 0.8894, 0.2846, 0.4752]], "relaxed_in": "r²SCAN", "starting_structure": "a calculated one from the Materials Project"}, "ground_state": {"method": "r²SCAN", "program": "dft", "energy_above_hull_meV_per_atom": 6, "magnetic_order": "none"}, "run_times": {"this_property": ["r²SCAN relaxation in a fixed cell for the elastic constants, 13 runs (16 atoms, 64 k-points): from 20 s (3 steps) to 36 s (5 steps) on 16 vCPUs (AMD EPYC), summing to 6.2 min."]}}